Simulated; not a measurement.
{"formula": "RhNpO4", "space_group": "I4_1md", "property": "magnetic ground state among collinear orders", "method": {"name": "r²SCAN+U (U = 1 eV on Np)", "program": "dft", "known_error": "Our tests don't give its error for the magnetic order of a compound of Np or Pu, and it can choose the wrong order, or give one to a crystal that really has none."}, "notes": ["The moments are spins alone, and a site's is that within a sphere whose radius is about 0.4 of its atom's shortest bond.", "A label such as O1 counts that element's sites, in the structure's order.", "The values with spin–orbit coupling rest on a further run, with no atom moved and the spins started along c. All the others leave it out. A small change in an actinide's spin doesn't show that the coupling matters little.", "The moments on neptunium are the spins alone, without the orbital moment, which opposes the spin and is usually as large or larger. The real moments on neptunium, and their order, may be quite different, or they may vanish."], "caution": "Some of these results are doubtful; see the notes after them.", "structure": {"cell": {"a": 6.996, "c": 6.269}, "sites": [["Rh", "4a", 0, 0, 0], ["Np", "4a", 0, 0, 0.4939], ["O", "8b", 0, 0.1876, 0.7578], ["O", "8b", 0, 0.2027, 0.2464]], "relaxed_in": "r²SCAN+U (U = 1 eV on Np)", "starting_structure": "a calculated one from the Alexandria database"}, "values": {"magnetic_order": "ferromagnetic", "kind_of_order_is_decided_in_this_method": true, "net_moment_μB_per_formula_unit": 2.0, "magnetisation_T": 0.3, "site_moments_μB": {"Np": 1.88, "O1": -0.07, "O2": -0.07}, "with_spin_orbit": {"sizes_of_spin_moments_μB": {"Np": 1.75}, "net_spin_moment_μB_per_formula_unit": 1.9}, "without_it_on_the_same_k_points": {"sizes_of_spin_moments_μB": {"Np": 1.88}, "net_spin_moment_μB_per_formula_unit": 2.0}, "list_of_orders": [{"order": "parallel spins", "energy_meV_per_magnetic_atom": 0}, {"order": "spins opposed in 1/4 of the Np–Np pairs at 3.83 Å and 5/12 at 5.86 Å", "energy_meV_per_magnetic_atom": 3.0}, {"order": "spins opposed in 1/4 of the Np–Np pairs at 3.83 Å and 7/12 at 5.86 Å", "energy_meV_per_magnetic_atom": 4.0}, {"order": "spins opposed in half of the Np–Np pairs at 3.83 Å and half at 5.86 Å", "energy_meV_per_magnetic_atom": 6.2}, {"order": "spins opposed in all of the Np–Np pairs at 3.83 Å and 1/3 at 5.86 Å", "energy_meV_per_magnetic_atom": 19.4}]}, "ground_state": {"method": "r²SCAN+U", "program": "dft", "energy_above_hull_meV_per_atom": 117}, "notes_on_the_results": {"notes": ["By their coarse meshes of k-points, the list's energies can be several meV off.", "This is the lowest state found from eight collinear starts. The list's distances and energies, per Np, are from rougher runs with fewer k-points, on the structure relaxed from parallel spins. With the full k-points, and relaxed only where that promised a gain, the best other state of short period (spins opposed in 1/4 of the pairs at 3.83 Å and 7/12 at 5.86 Å) lies 4.0 meV per Np higher. An order that turns over less often, as with two layers up and two down, or unevenly, as with one spin in four, lies closer to parallel spins, at +3.0 meV per Np with the full k-points, but isn't counted as the best other state. The list leaves out further states, from +9.6 up.", "The electrons with a U may settle in several states, and this is the lowest that a search found in this cell."]}}